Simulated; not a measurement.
{"material": "amorphous Sc₀.₉Al₀.₁O₁.₅ on GaN", "family": "amorphous insulators on GaN and silicon carbide", "design": {"channel": "GaN", "host": "Sc", "guest": "Al", "share": 0.1, "nitrogen": 0}, "what": "one periodic stack of amorphous Sc₀.₉Al₀.₁O₁.₅ and GaN(0001), with two interfaces", "formula": "Al5Ga120Sc41H18N120O78", "method": "Quenched from the melt with the learned potential PET-MAD, and partly relaxed in r²SCAN with the channel's inner planes held. The barriers use this stack's line-up, HSE06 edges for the channel, and dielectric-dependent PBE0 edges for the vibrating glass. The channel is two mirrored halves, whose backs are capped with hydrogen and face each other across a gap.", "check_against_measurements": {"summary": "Barriers for holes were compared with 18 photoemission values from three groups, mostly of simple oxides on GaN. A change of insulator within one group's values was 0.63 eV off, against 1.03 eV for predicting no change, but among the metal oxides alone it was hardly better than predicting no change. Barriers for electrons failed the same check (1.6 eV off, no better than no change), and oxynitrides, the interface's own dipole and the other properties are unchecked.", "properties": {"barrier for holes": {"bar": "missed, with an error in a change of 0.63 eV, where 0.5 was allowed and predicting no change gives 1.03", "least_change_taken_as_resolved": "0.65 eV"}}, "failed": {"barrier for electrons": "an error in a change of 1.63 eV, against a bar of 0.50 and 1.60 for predicting no change"}}, "known_limit": "Against 12 measured cases on GaN and SiC, ten of this method's conduction edges were within about 0.8 eV, as often high as low. MgO's was about 3 eV too low, and that of an oxide of Al and Ti 1.5 eV too high. So a change in the barrier for electrons between insulators was no better than predicting none.", "caveats": ["By our own rule, a cell is partly crystallised if its cations' strongest Bragg peak is over half a perfect crystal's. Glassy ones have 0.15 to 0.4 of it, and some lie between.", "The hybrid's gaps of these glasses can miss those of real films by about 2 eV either way. Silica's is 9.9 eV against a measured 8.9 (Afanas'ev and Stesmans, 2000), and MgO's barriers on GaN are 2.3 eV for holes and 0.1 for electrons, against a measured 1.2 and 2.8 (Supardan and colleagues, 2019)."], "quench_ps": 13.8, "partly_crystallised": false, "strongest_bragg_peak_of_the_cations": 0.345, "barriers_ev": {"electrons": 1.814, "holes": 0.99}, "r2scan_gap_at_one_k_point_ev": 2.368, "largest_force_left_ev_angstrom": 0.121, "structure_from_learned_potential": {"lattice_angstrom": [[9.567, 5.524, 0.0], [-9.567, 5.524, 0.0], [0.0, 0.0, 46.228]], "sites_fractional": [["Ga", 0.0025, 0.5026, 0.606], ["Ga", 0.1686, 0.8365, 0.6059], ["Ga", 0.0014, 0.0003, 0.6066], ["Ga", 0.1684, 0.3356, 0.6053], ["Ga", 0.3367, 0.6718, 0.6063], ["Ga", 0.335, 0.1696, 0.6069], ["Ga", 0.5027, 0.5035, 0.6066], ["Ga", 0.6685, 0.8351, 0.608], ["Ga", 0.5028, 0.0038, 0.6067], ["Ga", 0.667, 0.3362, 0.6074], ["Ga", 0.8328, 0.668, 0.6073], ["Ga", 0.8338, 0.169, 0.6059], ["N", 0.1696, 0.6704, 0.5926], ["N", 0.3356, 0.0035, 0.5932], ["N", 0.1686, 0.1685, 0.5927], ["N", 0.3354, 0.5037, 0.5931], ["N", 0.5033, 0.8376, 0.5931], ["N", 0.5003, 0.3358, 0.593], ["N", 0.6676, 0.6692, 0.5929], ["N", 0.8346, 0.0014, 0.5936], ["N", 0.667, 0.1698, 0.5927], ["N", 0.8343, 0.5018, 0.5936], ["N", 0.0007, 0.8332, 0.5927], ["N", 0.0018, 0.3352, 0.5923], ["Ga", 0.1672, 0.6672, 0.5505], ["Ga", 0.3339, 0.0006, 0.5508], ["Ga", 0.167, 0.1666, 0.5506], ["Ga", 0.3338, 0.5006, 0.5507], ["Ga", 0.5009, 0.8341, 0.5509], ["Ga", 0.5001, 0.3336, 0.5508], ["Ga", 0.6669, 0.6672, 0.5509], ["Ga", 0.8333, 0.9998, 0.5511], ["Ga", 0.6665, 0.1671, 0.5507], ["Ga", 0.8333, 0.5002, 0.5511], ["Ga", 0.9998, 0.833, 0.5507], ["Ga", 0.0002, 0.3335, 0.5503], ["N", 0.0, 0.5, 0.5369], ["N", 0.1667, 0.8333, 0.5369], ["N", 0.0, 0.0, 0.5369], ["N", 0.1667, 0.3333, 0.5369], ["N", 0.3333, 0.6667, 0.5369], ["N", 0.3333, 0.1667, 0.5369], ["N", 0.5, 0.5, 0.5369], ["N", 0.6667, 0.8333, 0.5369], ["N", 0.5, 0.0, 0.5369], ["N", 0.6667, 0.3333, 0.5369], ["N", 0.8333, 0.6667, 0.5369], ["N", 0.8333, 0.1667, 0.5369], ["Ga", 0.0, 0.5, 0.4946], ["Ga", 0.1667, 0.8333, 0.4946], ["Ga", 0.0, 0.0, 0.4946], ["Ga", 0.1667, 0.3333, 0.4946], ["Ga", 0.3333, 0.6667, 0.4946], ["Ga", 0.3333, 0.1667, 0.4946], ["Ga", 0.5, 0.5, 0.4946], ["Ga", 0.6667, 0.8333, 0.4946], ["Ga", 0.5, 0.0, 0.4946], ["Ga", 0.6667, 0.3333, 0.4946], ["Ga", 0.8333, 0.6667, 0.4946], ["Ga", 0.8333, 0.1667, 0.4946], ["N", 0.1667, 0.6667, 0.4807], ["N", 0.3333, 1.0, 0.4807], ["N", 0.1667, 0.1667, 0.4807], ["N", 0.3333, 0.5, 0.4807], ["N", 0.5, 0.8333, 0.4807], ["N", 0.5, 0.3333, 0.4807], ["N", 0.6667, 0.6667, 0.4807], ["N", 0.8333, 1.0, 0.4807], ["N", 0.6667, 0.1667, 0.4807], ["N", 0.8333, 0.5, 0.4807], ["N", 0.0, 0.8333, 0.4807], ["N", 1.0, 0.3333, 0.4807], ["Ga", 0.1667, 0.6667, 0.4384], ["Ga", 0.3333, 1.0, 0.4384], ["Ga", 0.1667, 0.1667, 0.4384], ["Ga", 0.3333, 0.5, 0.4384], ["Ga", 0.5, 0.8333, 0.4384], ["Ga", 0.5, 0.3333, 0.4384], ["Ga", 0.6667, 0.6667, 0.4384], ["Ga", 0.8333, 1.0, 0.4384], ["Ga", 0.6667, 0.1667, 0.4384], ["Ga", 0.8333, 0.5, 0.4384], ["Ga", 0.0, 0.8333, 0.4384], ["Ga", 1.0, 0.3333, 0.4384], ["N", 0.0, 0.5, 0.4245], ["N", 0.1667, 0.8333, 0.4245], ["N", 0.0, 0.0, 0.4245], ["N", 0.1667, 0.3333, 0.4245], ["N", 0.3333, 0.6667, 0.4245], ["N", 0.3333, 0.1667, 0.4245], ["N", 0.5, 0.5, 0.4245], ["N", 0.6667, 0.8333, 0.4245], ["N", 0.5, 0.0, 0.4245], ["N", 0.6667, 0.3333, 0.4245], ["N", 0.8333, 0.6667, 0.4245], ["N", 0.8333, 0.1667, 0.4245], ["Ga", 0.0, 0.5, 0.3822], ["Ga", 0.1667, 0.8333, 0.3822], ["Ga", 0.0, 0.0, 0.3822], ["Ga", 0.1667, 0.3333, 0.3822], ["Ga", 0.3333, 0.6667, 0.3822], ["Ga", 0.3333, 0.1667, 0.3822], ["Ga", 0.5, 0.5, 0.3822], ["Ga", 0.6667, 0.8333, 0.3822], ["Ga", 0.5, 0.0, 0.3822], ["Ga", 0.6667, 0.3333, 0.3822], ["Ga", 0.8333, 0.6667, 0.3822], ["Ga", 0.8333, 0.1667, 0.3822], ["N", 0.1667, 0.6667, 0.3684], ["N", 0.3333, 1.0, 0.3684], ["N", 0.1667, 0.1667, 0.3684], ["N", 0.3333, 0.5, 0.3684], ["N", 0.5, 0.8333, 0.3684], ["N", 0.5, 0.3333, 0.3684], ["N", 0.6667, 0.6667, 0.3684], ["N", 0.8333, 1.0, 0.3684], ["N", 0.6667, 0.1667, 0.3684], ["N", 0.8333, 0.5, 0.3684], ["N", 0.0, 0.8333, 0.3684], ["N", 1.0, 0.3333, 0.3684], ["H", 0.3333, 1.0, 0.3463], ["H", 0.1667, 0.1667, 0.3463], ["H", 0.3333, 0.5, 0.3463], ["H", 0.5, 0.8333, 0.3463], ["H", 0.6667, 0.6667, 0.3463], ["H", 0.6667, 0.1667, 0.3463], ["H", 0.8333, 0.5, 0.3463], ["H", 0.0, 0.8333, 0.3463], ["H", 1.0, 0.3333, 0.3463], ["Ga", 0.0035, 0.5032, 0.0008], ["Ga", 0.1714, 0.8376, 0.0], ["Ga", 0.9993, 0.0003, 0.999], ["Ga", 0.1682, 0.3346, 0.0007], ["Ga", 0.3355, 0.6689, 0.9987], ["Ga", 0.3353, 0.1677, 0.0005], ["Ga", 0.4992, 0.5008, 0.0011], ["Ga", 0.6667, 0.8347, 0.9976], ["Ga", 0.5019, 0.0006, 0.999], ["Ga", 0.6668, 0.333, 0.0005], ["Ga", 0.835, 0.6673, 0.999], ["Ga", 0.8343, 0.1681, 0.0004], ["N", 0.1705, 0.6701, 0.0137], ["N", 0.337, 0.0014, 0.0141], ["N", 0.1662, 0.1665, 0.0138], ["N", 0.3334, 0.5019, 0.0141], ["N", 0.5019, 0.8348, 0.0132], ["N", 0.501, 0.3347, 0.0143], ["N", 0.6692, 0.6697, 0.0127], ["N", 0.8327, 0.0003, 0.0133], ["N", 0.6673, 0.1667, 0.0136], ["N", 0.8343, 0.5009, 0.0137], ["N", 0.001, 0.8342, 0.0129], ["N", 0.0005, 0.3343, 0.0139], ["Ga", 0.1679, 0.6675, 0.056], ["Ga", 0.3341, 0.0, 0.0562], ["Ga", 0.1664, 0.1664, 0.056], ["Ga", 0.3333, 0.5007, 0.0562], ["Ga", 0.5005, 0.8335, 0.0555], ["Ga", 0.5, 0.3333, 0.0564], ["Ga", 0.6675, 0.6678, 0.0556], ["Ga", 0.8331, 0.9996, 0.0557], ["Ga", 0.6665, 0.1663, 0.0561], ["Ga", 0.8335, 0.5004, 0.0561], ["Ga", 0.0002, 0.8335, 0.0557], ["Ga", 0.0001, 0.3334, 0.0563], ["N", 0.0, 0.5, 0.07], ["N", 0.1667, 0.8333, 0.07], ["N", 0.0, 0.0, 0.07], ["N", 0.1667, 0.3333, 0.07], ["N", 0.3333, 0.6667, 0.07], ["N", 0.3333, 0.1667, 0.07], ["N", 0.5, 0.5, 0.07], ["N", 0.6667, 0.8333, 0.07], ["N", 0.5, 0.0, 0.07], ["N", 0.6667, 0.3333, 0.07], ["N", 0.8333, 0.6667, 0.07], ["N", 0.8333, 0.1667, 0.07], ["Ga", 0.0, 0.5, 0.1124], ["Ga", 0.1667, 0.8333, 0.1124], ["Ga", 0.0, 0.0, 0.1124], ["Ga", 0.1667, 0.3333, 0.1124], ["Ga", 0.3333, 0.6667, 0.1124], ["Ga", 0.3333, 0.1667, 0.1124], ["Ga", 0.5, 0.5, 0.1124], ["Ga", 0.6667, 0.8333, 0.1124], ["Ga", 0.5, 0.0, 0.1124], ["Ga", 0.6667, 0.3333, 0.1124], ["Ga", 0.8333, 0.6667, 0.1124], ["Ga", 0.8333, 0.1667, 0.1124], ["N", 0.1667, 0.6667, 0.1262], ["N", 0.3333, 1.0, 0.1262], ["N", 0.1667, 0.1667, 0.1262], ["N", 0.3333, 0.5, 0.1262], ["N", 0.5, 0.8333, 0.1262], ["N", 0.5, 0.3333, 0.1262], ["N", 0.6667, 0.6667, 0.1262], ["N", 0.8333, 1.0, 0.1262], ["N", 0.6667, 0.1667, 0.1262], ["N", 0.8333, 0.5, 0.1262], ["N", 0.0, 0.8333, 0.1262], ["N", 1.0, 0.3333, 0.1262], ["Ga", 0.1667, 0.6667, 0.1685], ["Ga", 0.3333, 1.0, 0.1685], ["Ga", 0.1667, 0.1667, 0.1685], ["Ga", 0.3333, 0.5, 0.1685], ["Ga", 0.5, 0.8333, 0.1685], ["Ga", 0.5, 0.3333, 0.1685], ["Ga", 0.6667, 0.6667, 0.1685], ["Ga", 0.8333, 1.0, 0.1685], ["Ga", 0.6667, 0.1667, 0.1685], ["Ga", 0.8333, 0.5, 0.1685], ["Ga", 0.0, 0.8333, 0.1685], ["Ga", 1.0, 0.3333, 0.1685], ["N", 0.0, 0.5, 0.1824], ["N", 0.1667, 0.8333, 0.1824], ["N", 0.0, 0.0, 0.1824], ["N", 0.1667, 0.3333, 0.1824], ["N", 0.3333, 0.6667, 0.1824], ["N", 0.3333, 0.1667, 0.1824], ["N", 0.5, 0.5, 0.1824], ["N", 0.6667, 0.8333, 0.1824], ["N", 0.5, 0.0, 0.1824], ["N", 0.6667, 0.3333, 0.1824], ["N", 0.8333, 0.6667, 0.1824], ["N", 0.8333, 0.1667, 0.1824], ["Ga", 0.0, 0.5, 0.2247], ["Ga", 0.1667, 0.8333, 0.2247], ["Ga", 0.0, 0.0, 0.2247], ["Ga", 0.1667, 0.3333, 0.2247], ["Ga", 0.3333, 0.6667, 0.2247], ["Ga", 0.3333, 0.1667, 0.2247], ["Ga", 0.5, 0.5, 0.2247], ["Ga", 0.6667, 0.8333, 0.2247], ["Ga", 0.5, 0.0, 0.2247], ["Ga", 0.6667, 0.3333, 0.2247], ["Ga", 0.8333, 0.6667, 0.2247], ["Ga", 0.8333, 0.1667, 0.2247], ["N", 0.1667, 0.6667, 0.2386], ["N", 0.3333, 1.0, 0.2386], ["N", 0.1667, 0.1667, 0.2386], ["N", 0.3333, 0.5, 0.2386], ["N", 0.5, 0.8333, 0.2386], ["N", 0.5, 0.3333, 0.2386], ["N", 0.6667, 0.6667, 0.2386], ["N", 0.8333, 1.0, 0.2386], ["N", 0.6667, 0.1667, 0.2386], ["N", 0.8333, 0.5, 0.2386], ["N", 0.0, 0.8333, 0.2386], ["N", 1.0, 0.3333, 0.2386], ["H", 0.3333, 1.0, 0.2606], ["H", 0.1667, 0.1667, 0.2606], ["H", 0.3333, 0.5, 0.2606], ["H", 0.5, 0.8333, 0.2606], ["H", 0.6667, 0.6667, 0.2606], ["H", 0.6667, 0.1667, 0.2606], ["H", 0.8333, 0.5, 0.2606], ["H", 0.0, 0.8333, 0.2606], ["H", 1.0, 0.3333, 0.2606], ["Sc", 0.5089, 0.3448, 0.6737], ["O", 0.3468, 0.8486, 0.6965], ["O", 0.3469, 0.8497, 0.9046], ["O", 0.175, 0.5073, 0.6946], ["Sc", 0.6842, 0.6852, 0.6748], ["O", 0.7544, 0.8676, 0.7984], ["O", 0.1949, 0.0304, 0.8046], ["O", 0.8378, 0.1805, 0.9591], ["O", 0.177, 0.6645, 0.8596], ["O", 0.1716, 0.3412, 0.9602], ["Sc", 0.843, 0.2017, 0.8334], ["Sc", 0.5323, 0.864, 0.6732], ["O", 0.3305, 0.0141, 0.7482], ["O", 0.9114, 0.7499, 0.8118], ["Sc", 0.5012, 0.8348, 0.9327], ["O", 0.6964, 0.1966, 0.7519], ["Al", 0.7903, 0.3466, 0.7751], ["O", 0.1725, 0.3353, 0.646], ["Sc", 0.3488, 0.5165, 0.6695], ["O", 0.6661, 0.0155, 0.9118], ["O", 0.8624, 0.3298, 0.6967], ["O", 0.5423, 0.4301, 0.8419], ["O", 0.0306, 0.6929, 0.8983], ["Al", 0.3595, 0.358, 0.8331], ["O", 0.5075, 0.8598, 0.7488], ["Sc", 0.9853, 0.4914, 0.8789], ["O", 0.6569, 0.0391, 0.6999], ["O", 0.2756, 0.3249, 0.7999], ["O", 0.2929, 0.199, 0.8538], ["O", 0.6601, 0.3308, 0.9603], ["Sc", 0.0056, 0.5148, 0.7247], ["O", 0.8694, 0.5038, 0.7535], ["Sc", 0.1379, 0.3058, 0.8816], ["O", 0.0416, 0.6905, 0.6976], ["Sc", 0.6719, 0.8376, 0.7606], ["Sc", 0.075, 0.2761, 0.7871], ["O", 0.0235, 0.182, 0.6973], ["O", 0.0305, 0.5095, 0.6454], ["O", 0.8346, 0.0054, 0.744], ["Sc", 0.3011, 0.1698, 0.7706], ["O", 0.8297, 0.6846, 0.6468], ["O", 0.6215, 0.5079, 0.6986], ["O", 0.8554, 0.8312, 0.6966], ["Sc", 0.8319, 0.0191, 0.936], ["O", 0.6699, 0.6519, 0.7575], ["O", 0.344, 0.6794, 0.6469], ["Sc", 0.5153, 0.0491, 0.7328], ["O", 0.02, 0.5153, 0.9608], ["O", 0.3634, 0.979, 0.8547], ["O", 0.8345, 0.1946, 0.6452], ["Sc", 0.1632, 0.1633, 0.6692], ["O", 0.1068, 0.8883, 0.8592], ["Al", 0.6858, 0.3961, 0.8361], ["O", 0.359, 0.6715, 0.959], ["O", 0.0199, 0.3439, 0.7446], ["Sc", 0.5586, 0.0572, 0.8714], ["O", 0.7564, 0.7442, 0.8663], ["Sc", 0.1619, 0.8445, 0.7329], ["Sc", 0.6828, 0.1959, 0.6711], ["Sc", 0.3416, 0.0096, 0.6723], ["O", 0.5032, 0.7093, 0.8489], ["O", 0.4675, 0.6548, 0.9065], ["O", 0.6567, 0.8271, 0.6478], ["O", 0.8363, 0.6496, 0.958], ["Sc", 0.3363, 0.0011, 0.9361], ["O", 0.1766, 0.677, 0.744], ["Sc", 0.8376, 0.1738, 0.7259], ["O", 0.1776, 0.8388, 0.6467], ["O", 0.6649, 0.2325, 0.8459], ["O", 0.9971, 0.3317, 0.8582], ["O", 0.6492, 0.3306, 0.647], ["Sc", 0.9825, 0.9877, 0.7237], ["O", 0.1584, 0.4751, 0.9048], ["Sc", 0.3545, 0.6914, 0.7295], ["Sc", 0.3275, 0.6334, 0.8728], ["Sc", 0.0084, 0.3543, 0.9372], ["O", 0.4949, 0.6844, 0.695], ["O", 0.6997, 0.0186, 0.8505], ["O", 0.3356, 0.1692, 0.648], ["Sc", 0.6534, 0.4896, 0.9417], ["O", 0.3211, 0.1493, 0.9613], ["O", 0.1562, 0.9927, 0.6964], ["Sc", 0.1669, 0.157, 0.9378], ["O", 0.5043, 0.0049, 0.9582], ["Al", 0.2119, 0.8239, 0.8776], ["O", 0.2961, 0.3269, 0.9112], ["O", 0.5069, 0.0101, 0.6475], ["Al", 0.2435, 0.0283, 0.8405], ["O", 0.989, 0.0105, 0.9591], ["O", 0.1747, 0.8407, 0.9595], ["O", 0.0068, 0.1738, 0.9131], ["Sc", 0.6918, 0.8476, 0.8389], ["O", 0.9747, 0.1181, 0.8128], ["Sc", 0.1831, 0.3409, 0.7248], ["O", 0.5026, 0.5054, 0.6471], ["O", 0.3242, 0.3415, 0.6934], ["Sc", 0.8129, 0.6218, 0.7779], ["Sc", 0.0173, 0.6765, 0.9409], ["O", 0.8589, 0.3582, 0.9122], ["O", 0.1326, 0.1723, 0.7528], ["Sc", 0.0022, 0.3367, 0.667], ["Sc", 0.5164, 0.4886, 0.7358], ["O", 0.2395, 0.0647, 0.909], ["Sc", 0.5624, 0.5837, 0.8745], ["O", 0.5017, 0.1677, 0.6944], ["O", 0.3156, 0.4512, 0.8583], ["O", 0.4703, 0.3179, 0.7544], ["Sc", 0.4048, 0.246, 0.8926], ["O", 0.7187, 0.4255, 0.7984], ["O", 0.0269, 0.0003, 0.6457], ["O", 0.5814, 0.4525, 0.9021], ["O", 0.4989, 0.4988, 0.9609], ["O", 0.3455, 0.5138, 0.7422], ["Sc", 0.1734, 0.6738, 0.6689], ["Sc", 0.9839, 0.9454, 0.7954], ["Sc", 0.9961, 0.8244, 0.6701], ["O", 0.6706, 0.856, 0.9575], ["O", 0.0044, 0.8633, 0.7545], ["O", 0.5206, 0.1588, 0.9059], ["Sc", 0.3458, 0.5036, 0.9369], ["Sc", 0.9185, 0.7213, 0.8555], ["O", 0.8431, 0.5151, 0.8544], ["Sc", 0.6814, 0.196, 0.9327], ["O", 0.9006, 0.3097, 0.7965]]}, "structure_after_r2scan": {"lattice_angstrom": [[9.567, 5.524, 0.0], [-9.567, 5.524, 0.0], [0.0, 0.0, 46.228]], "sites_fractional": [["Ga", 0.0012, 0.5007, 0.6064], ["Ga", 0.1669, 0.8343, 0.6063], ["Ga", 0.0001, 0.9984, 0.6069], ["Ga", 0.1667, 0.3335, 0.6057], ["Ga", 0.3352, 0.67, 0.6068], ["Ga", 0.3336, 0.1678, 0.6073], ["Ga", 0.5011, 0.5015, 0.6069], ["Ga", 0.6667, 0.8329, 0.6084], ["Ga", 0.5011, 0.0016, 0.6071], ["Ga", 0.6654, 0.3342, 0.6077], ["Ga", 0.8311, 0.6662, 0.6074], ["Ga", 0.832, 0.1671, 0.6062], ["N", 0.1684, 0.6686, 0.5928], ["N", 0.3341, 0.0017, 0.5935], ["N", 0.1674, 0.1669, 0.593], ["N", 0.3339, 0.5021, 0.5934], ["N", 0.5017, 0.8357, 0.5934], ["N", 0.4989, 0.3341, 0.5933], ["N", 0.666, 0.6675, 0.5931], ["N", 0.8331, 0.9996, 0.5939], ["N", 0.6654, 0.1679, 0.5929], ["N", 0.8331, 0.5, 0.5938], ["N", 0.9995, 0.8316, 0.5929], ["N", 0.0004, 0.3335, 0.5925], ["Ga", 0.1671, 0.6671, 0.5507], ["Ga", 0.3338, 0.0005, 0.551], ["Ga", 0.1669, 0.1666, 0.5508], ["Ga", 0.3337, 0.5005, 0.5509], ["Ga", 0.5007, 0.8339, 0.5511], ["Ga", 0.4999, 0.3335, 0.551], ["Ga", 0.6667, 0.6671, 0.551], ["Ga", 0.8331, 0.9996, 0.5513], ["Ga", 0.6663, 0.167, 0.5509], ["Ga", 0.8331, 0.5001, 0.5512], ["Ga", 0.9997, 0.8328, 0.5509], ["Ga", 0.0001, 0.3334, 0.5506], ["N", 0.0, 0.5, 0.5369], ["N", 0.1667, 0.8333, 0.5369], ["N", 0.0, 0.0, 0.5369], ["N", 0.1667, 0.3333, 0.5369], ["N", 0.3333, 0.6667, 0.5369], ["N", 0.3333, 0.1667, 0.5369], ["N", 0.5, 0.5, 0.5369], ["N", 0.6667, 0.8333, 0.5369], ["N", 0.5, 0.0, 0.5369], ["N", 0.6667, 0.3333, 0.5369], ["N", 0.8333, 0.6667, 0.5369], ["N", 0.8333, 0.1667, 0.5369], ["Ga", 0.0, 0.5, 0.4946], ["Ga", 0.1667, 0.8333, 0.4946], ["Ga", 0.0, 0.0, 0.4946], ["Ga", 0.1667, 0.3333, 0.4946], ["Ga", 0.3333, 0.6667, 0.4946], ["Ga", 0.3333, 0.1667, 0.4946], ["Ga", 0.5, 0.5, 0.4946], ["Ga", 0.6667, 0.8333, 0.4946], ["Ga", 0.5, 0.0, 0.4946], ["Ga", 0.6667, 0.3333, 0.4946], ["Ga", 0.8333, 0.6667, 0.4946], ["Ga", 0.8333, 0.1667, 0.4946], ["N", 0.1667, 0.6667, 0.4807], ["N", 0.3333, 1.0, 0.4807], ["N", 0.1667, 0.1667, 0.4807], ["N", 0.3333, 0.5, 0.4807], ["N", 0.5, 0.8333, 0.4807], ["N", 0.5, 0.3333, 0.4807], ["N", 0.6667, 0.6667, 0.4807], ["N", 0.8333, 1.0, 0.4807], ["N", 0.6667, 0.1667, 0.4807], ["N", 0.8333, 0.5, 0.4807], ["N", 0.0, 0.8333, 0.4807], ["N", 1.0, 0.3333, 0.4807], ["Ga", 0.1667, 0.6667, 0.4384], ["Ga", 0.3333, 1.0, 0.4384], ["Ga", 0.1667, 0.1667, 0.4384], ["Ga", 0.3333, 0.5, 0.4384], ["Ga", 0.5, 0.8333, 0.4384], ["Ga", 0.5, 0.3333, 0.4384], ["Ga", 0.6667, 0.6667, 0.4384], ["Ga", 0.8333, 1.0, 0.4384], ["Ga", 0.6667, 0.1667, 0.4384], ["Ga", 0.8333, 0.5, 0.4384], ["Ga", 0.0, 0.8333, 0.4384], ["Ga", 1.0, 0.3333, 0.4384], ["N", 0.0, 0.5, 0.4245], ["N", 0.1667, 0.8333, 0.4245], ["N", 0.0, 0.0, 0.4245], ["N", 0.1667, 0.3333, 0.4245], ["N", 0.3333, 0.6667, 0.4245], ["N", 0.3333, 0.1667, 0.4245], ["N", 0.5, 0.5, 0.4245], ["N", 0.6667, 0.8333, 0.4245], ["N", 0.5, 0.0, 0.4245], ["N", 0.6667, 0.3333, 0.4245], ["N", 0.8333, 0.6667, 0.4245], ["N", 0.8333, 0.1667, 0.4245], ["Ga", 0.0, 0.5, 0.3822], ["Ga", 0.1667, 0.8333, 0.3822], ["Ga", 0.0, 0.0, 0.3822], ["Ga", 0.1667, 0.3333, 0.3822], ["Ga", 0.3333, 0.6667, 0.3822], ["Ga", 0.3333, 0.1667, 0.3822], ["Ga", 0.5, 0.5, 0.3822], ["Ga", 0.6667, 0.8333, 0.3822], ["Ga", 0.5, 0.0, 0.3822], ["Ga", 0.6667, 0.3333, 0.3822], ["Ga", 0.8333, 0.6667, 0.3822], ["Ga", 0.8333, 0.1667, 0.3822], ["N", 0.1667, 0.6667, 0.3684], ["N", 0.3333, 1.0, 0.3684], ["N", 0.1667, 0.1667, 0.3684], ["N", 0.3333, 0.5, 0.3684], ["N", 0.5, 0.8333, 0.3684], ["N", 0.5, 0.3333, 0.3684], ["N", 0.6667, 0.6667, 0.3684], ["N", 0.8333, 1.0, 0.3684], ["N", 0.6667, 0.1667, 0.3684], ["N", 0.8333, 0.5, 0.3684], ["N", 0.0, 0.8333, 0.3684], ["N", 1.0, 0.3333, 0.3684], ["H", 0.3333, 1.0, 0.3463], ["H", 0.1667, 0.1667, 0.3463], ["H", 0.3333, 0.5, 0.3463], ["H", 0.5, 0.8333, 0.3463], ["H", 0.6667, 0.6667, 0.3463], ["H", 0.6667, 0.1667, 0.3463], ["H", 0.8333, 0.5, 0.3463], ["H", 0.0, 0.8333, 0.3463], ["H", 1.0, 0.3333, 0.3463], ["Ga", 0.0016, 0.4999, 0.001], ["Ga", 0.1688, 0.834, 0.0002], ["Ga", 0.9967, 0.9971, 0.9994], ["Ga", 0.1663, 0.3315, 0.0009], ["Ga", 0.3338, 0.6656, 0.999], ["Ga", 0.333, 0.1642, 0.0006], ["Ga", 0.4974, 0.4977, 0.0012], ["Ga", 0.6648, 0.832, 0.9979], ["Ga", 0.4995, 0.9974, 0.9992], ["Ga", 0.6649, 0.33, 0.0006], ["Ga", 0.8327, 0.6641, 0.9991], ["Ga", 0.8321, 0.1649, 0.0005], ["N", 0.1687, 0.6671, 0.0139], ["N", 0.3348, 0.9982, 0.0142], ["N", 0.1645, 0.1636, 0.0139], ["N", 0.3319, 0.499, 0.0143], ["N", 0.5001, 0.832, 0.0134], ["N", 0.4992, 0.3316, 0.0143], ["N", 0.6674, 0.6669, 0.0128], ["N", 0.8306, 0.9978, 0.0136], ["N", 0.6655, 0.1639, 0.0137], ["N", 0.8328, 0.4982, 0.0138], ["N", 0.9988, 0.831, 0.013], ["N", 0.9987, 0.3314, 0.014], ["Ga", 0.1677, 0.6672, 0.056], ["Ga", 0.3339, 0.9997, 0.0561], ["Ga", 0.1663, 0.1661, 0.056], ["Ga", 0.3331, 0.5003, 0.0562], ["Ga", 0.5002, 0.8333, 0.0555], ["Ga", 0.4998, 0.333, 0.0563], ["Ga", 0.6673, 0.6676, 0.0555], ["Ga", 0.8327, 0.9994, 0.0557], ["Ga", 0.6662, 0.166, 0.056], ["Ga", 0.8333, 0.5001, 0.056], ["Ga", 0.9998, 0.8331, 0.0557], ["Ga", 0.9998, 0.333, 0.0562], ["N", 0.0, 0.5, 0.07], ["N", 0.1667, 0.8333, 0.07], ["N", 0.0, 0.0, 0.07], ["N", 0.1667, 0.3333, 0.07], ["N", 0.3333, 0.6667, 0.07], ["N", 0.3333, 0.1667, 0.07], ["N", 0.5, 0.5, 0.07], ["N", 0.6667, 0.8333, 0.07], ["N", 0.5, 0.0, 0.07], ["N", 0.6667, 0.3333, 0.07], ["N", 0.8333, 0.6667, 0.07], ["N", 0.8333, 0.1667, 0.07], ["Ga", 0.0, 0.5, 0.1124], ["Ga", 0.1667, 0.8333, 0.1124], ["Ga", 0.0, 0.0, 0.1124], ["Ga", 0.1667, 0.3333, 0.1124], ["Ga", 0.3333, 0.6667, 0.1124], ["Ga", 0.3333, 0.1667, 0.1124], ["Ga", 0.5, 0.5, 0.1124], ["Ga", 0.6667, 0.8333, 0.1124], ["Ga", 0.5, 0.0, 0.1124], ["Ga", 0.6667, 0.3333, 0.1124], ["Ga", 0.8333, 0.6667, 0.1124], ["Ga", 0.8333, 0.1667, 0.1124], ["N", 0.1667, 0.6667, 0.1262], ["N", 0.3333, 1.0, 0.1262], ["N", 0.1667, 0.1667, 0.1262], ["N", 0.3333, 0.5, 0.1262], ["N", 0.5, 0.8333, 0.1262], ["N", 0.5, 0.3333, 0.1262], ["N", 0.6667, 0.6667, 0.1262], ["N", 0.8333, 1.0, 0.1262], ["N", 0.6667, 0.1667, 0.1262], ["N", 0.8333, 0.5, 0.1262], ["N", 0.0, 0.8333, 0.1262], ["N", 1.0, 0.3333, 0.1262], ["Ga", 0.1667, 0.6667, 0.1685], ["Ga", 0.3333, 1.0, 0.1685], ["Ga", 0.1667, 0.1667, 0.1685], ["Ga", 0.3333, 0.5, 0.1685], ["Ga", 0.5, 0.8333, 0.1685], ["Ga", 0.5, 0.3333, 0.1685], ["Ga", 0.6667, 0.6667, 0.1685], ["Ga", 0.8333, 1.0, 0.1685], ["Ga", 0.6667, 0.1667, 0.1685], ["Ga", 0.8333, 0.5, 0.1685], ["Ga", 0.0, 0.8333, 0.1685], ["Ga", 1.0, 0.3333, 0.1685], ["N", 0.0, 0.5, 0.1824], ["N", 0.1667, 0.8333, 0.1824], ["N", 0.0, 0.0, 0.1824], ["N", 0.1667, 0.3333, 0.1824], ["N", 0.3333, 0.6667, 0.1824], ["N", 0.3333, 0.1667, 0.1824], ["N", 0.5, 0.5, 0.1824], ["N", 0.6667, 0.8333, 0.1824], ["N", 0.5, 0.0, 0.1824], ["N", 0.6667, 0.3333, 0.1824], ["N", 0.8333, 0.6667, 0.1824], ["N", 0.8333, 0.1667, 0.1824], ["Ga", 0.0, 0.5, 0.2247], ["Ga", 0.1667, 0.8333, 0.2247], ["Ga", 0.0, 0.0, 0.2247], ["Ga", 0.1667, 0.3333, 0.2247], ["Ga", 0.3333, 0.6667, 0.2247], ["Ga", 0.3333, 0.1667, 0.2247], ["Ga", 0.5, 0.5, 0.2247], ["Ga", 0.6667, 0.8333, 0.2247], ["Ga", 0.5, 0.0, 0.2247], ["Ga", 0.6667, 0.3333, 0.2247], ["Ga", 0.8333, 0.6667, 0.2247], ["Ga", 0.8333, 0.1667, 0.2247], ["N", 0.1667, 0.6667, 0.2386], ["N", 0.3333, 1.0, 0.2386], ["N", 0.1667, 0.1667, 0.2386], ["N", 0.3333, 0.5, 0.2386], ["N", 0.5, 0.8333, 0.2386], ["N", 0.5, 0.3333, 0.2386], ["N", 0.6667, 0.6667, 0.2386], ["N", 0.8333, 1.0, 0.2386], ["N", 0.6667, 0.1667, 0.2386], ["N", 0.8333, 0.5, 0.2386], ["N", 0.0, 0.8333, 0.2386], ["N", 1.0, 0.3333, 0.2386], ["H", 0.3333, 1.0, 0.2606], ["H", 0.1667, 0.1667, 0.2606], ["H", 0.3333, 0.5, 0.2606], ["H", 0.5, 0.8333, 0.2606], ["H", 0.6667, 0.6667, 0.2606], ["H", 0.6667, 0.1667, 0.2606], ["H", 0.8333, 0.5, 0.2606], ["H", 0.0, 0.8333, 0.2606], ["H", 1.0, 0.3333, 0.2606], ["Sc", 0.5031, 0.3375, 0.6738], ["O", 0.34, 0.8416, 0.6968], ["O", 0.3369, 0.8354, 0.9053], ["O", 0.1698, 0.5018, 0.6952], ["Sc", 0.6785, 0.6779, 0.6747], ["O", 0.7427, 0.8548, 0.7981], ["O", 0.1853, 0.0171, 0.8051], ["O", 0.8322, 0.1721, 0.9594], ["O", 0.1673, 0.6513, 0.8601], ["O", 0.1663, 0.3327, 0.9607], ["Sc", 0.8348, 0.1834, 0.8339], ["Sc", 0.5257, 0.8566, 0.6735], ["O", 0.3243, 0.0059, 0.7483], ["O", 0.9, 0.7362, 0.812], ["Sc", 0.4951, 0.8234, 0.9329], ["O", 0.691, 0.1876, 0.7524], ["Al", 0.7841, 0.3345, 0.776], ["O", 0.1684, 0.3302, 0.6464], ["Sc", 0.3429, 0.5099, 0.6698], ["O", 0.659, 0.0054, 0.9124], ["O", 0.857, 0.3224, 0.6969], ["O", 0.5307, 0.4105, 0.8428], ["O", 0.0229, 0.6805, 0.8987], ["Al", 0.3487, 0.3429, 0.8338], ["O", 0.5023, 0.8527, 0.7485], ["Sc", 0.9768, 0.4775, 0.8791], ["O", 0.6503, 0.0322, 0.7], ["O", 0.2644, 0.3113, 0.8008], ["O", 0.2777, 0.1845, 0.8547], ["O", 0.6544, 0.3224, 0.9606], ["Sc", 0.9986, 0.5068, 0.7252], ["O", 0.8642, 0.4926, 0.7549], ["Sc", 0.1307, 0.2921, 0.882], ["O", 0.0368, 0.6854, 0.698], ["Sc", 0.6657, 0.8276, 0.7599], ["Sc", 0.0656, 0.2628, 0.7873], ["O", 0.0189, 0.1768, 0.6978], ["O", 0.0277, 0.5046, 0.6457], ["O", 0.8302, 0.9984, 0.7443], ["Sc", 0.293, 0.1591, 0.7709], ["O", 0.8251, 0.6792, 0.6468], ["O", 0.6152, 0.501, 0.6985], ["O", 0.8498, 0.8242, 0.6968], ["Sc", 0.8261, 0.0101, 0.936], ["O", 0.6627, 0.641, 0.7574], ["O", 0.3399, 0.6748, 0.6474], ["Sc", 0.5093, 0.0408, 0.733], ["O", 0.0162, 0.5072, 0.9611], ["O", 0.3524, 0.9685, 0.856], ["O", 0.8305, 0.1896, 0.6455], ["Sc", 0.1581, 0.1578, 0.6697], ["O", 0.0953, 0.8745, 0.8598], ["Al", 0.676, 0.3795, 0.837], ["O", 0.3547, 0.6622, 0.9595], ["O", 0.0126, 0.3361, 0.7451], ["Sc", 0.5491, 0.0416, 0.8721], ["O", 0.7436, 0.7267, 0.8659], ["Sc", 0.1555, 0.8366, 0.7329], ["Sc", 0.6776, 0.1894, 0.6712], ["Sc", 0.3358, 0.0034, 0.6726], ["O", 0.4915, 0.6962, 0.8494], ["O", 0.4597, 0.6433, 0.9071], ["O", 0.6501, 0.8203, 0.648], ["O", 0.8317, 0.6403, 0.9583], ["Sc", 0.3307, 0.9912, 0.9362], ["O", 0.1695, 0.6693, 0.7444], ["Sc", 0.8315, 0.1656, 0.7261], ["O", 0.1726, 0.833, 0.647], ["O", 0.6567, 0.2168, 0.8468], ["O", 0.9875, 0.3156, 0.8591], ["O", 0.6434, 0.3235, 0.6471], ["Sc", 0.9778, 0.9818, 0.7237], ["O", 0.1517, 0.4625, 0.9052], ["Sc", 0.3469, 0.6837, 0.7298], ["Sc", 0.318, 0.6214, 0.8737], ["Sc", 0.0026, 0.345, 0.9374], ["O", 0.4883, 0.6769, 0.6953], ["O", 0.6905, 0.0018, 0.8515], ["O", 0.3308, 0.1641, 0.6483], ["Sc", 0.6481, 0.4806, 0.9417], ["O", 0.3149, 0.1397, 0.9616], ["O", 0.1505, 0.9871, 0.6965], ["Sc", 0.1599, 0.146, 0.9381], ["O", 0.4988, 0.9964, 0.9586], ["Al", 0.2013, 0.8106, 0.8781], ["O", 0.2888, 0.3147, 0.9118], ["O", 0.5016, 0.0038, 0.6479], ["Al", 0.2313, 0.0147, 0.8412], ["O", 0.9822, 0.0031, 0.9598], ["O", 0.1693, 0.8312, 0.9599], ["O", 0.0003, 0.164, 0.9138], ["Sc", 0.6797, 0.8309, 0.8386], ["O", 0.9658, 0.1039, 0.813], ["Sc", 0.177, 0.3346, 0.7255], ["O", 0.4971, 0.4997, 0.6473], ["O", 0.3192, 0.3364, 0.6939], ["Sc", 0.8008, 0.6061, 0.7785], ["Sc", 0.0127, 0.6671, 0.9411], ["O", 0.8522, 0.3491, 0.913], ["O", 0.1263, 0.1645, 0.7531], ["Sc", 0.9975, 0.3313, 0.6675], ["Sc", 0.5071, 0.4799, 0.7356], ["O", 0.2311, 0.0526, 0.9096], ["Sc", 0.5498, 0.5681, 0.8746], ["O", 0.4959, 0.1607, 0.6946], ["O", 0.3105, 0.4392, 0.8595], ["O", 0.4597, 0.3098, 0.7546], ["Sc", 0.3969, 0.2332, 0.8926], ["O", 0.7107, 0.4112, 0.7994], ["O", 0.0228, 0.9954, 0.6459], ["O", 0.5705, 0.4395, 0.9028], ["O", 0.4945, 0.4899, 0.9612], ["O", 0.3381, 0.5069, 0.743], ["Sc", 0.1684, 0.6681, 0.6695], ["Sc", 0.9753, 0.9316, 0.7953], ["Sc", 0.9909, 0.8182, 0.6702], ["O", 0.6656, 0.8491, 0.958], ["O", 0.9999, 0.8578, 0.7545], ["O", 0.5113, 0.145, 0.9066], ["Sc", 0.3398, 0.4925, 0.9372], ["Sc", 0.9077, 0.7062, 0.8555], ["O", 0.8316, 0.4999, 0.8554], ["Sc", 0.6743, 0.1859, 0.933], ["O", 0.8918, 0.2951, 0.7975]]}, "definitions": "The barrier for holes is the channel's valence edge less the insulator's, and that for electrons is the insulator's conduction edge less the channel's. By our own rule, the glass's valence edge passes over one filled level for every 20 anions, which in oxides usually puts it 0.2 to 0.7 eV under the highest, and with nitrogen can put it further. Its conduction edge passes over up to as many empty levels that are spread over fewer than ten atoms.", "run_times": ["r²SCAN and HSE06 on the channel's crystal (4 atoms): 11 s on 16 vCPUs (Intel Xeon).", "melt, quench and vibrations of the glass with PET-MAD, 6 runs (105 atoms): 1,690 to 1,758 s each on 4 vCPUs (AMD EPYC).", "r²SCAN relaxation of the glass in the DFT code, 6 runs (105 atoms): 90 to 302 s each on 16 vCPUs (AMD EPYC, Intel Xeon).", "levels of the glass in the DFT code, once with HSE06 and twice with dielectric-dependent PBE0, 6 runs (105 atoms): 228 to 776 s each on 16 vCPUs (AMD EPYC, Intel Xeon).", "melt and quench of the insulator on the channel with PET-MAD, 10 runs (292 atoms): 810 to 1,954 s each on 16 vCPUs (AMD EPYC, Intel Xeon).", "r²SCAN relaxation of the stack in the DFT code, 10 runs (382 atoms): 311 to 629 s each on 16 vCPUs (AMD EPYC, Intel Xeon)."]}